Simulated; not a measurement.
{"formula": "YNiAl3", "space_group": "Pnma", "property": "relaxed structure and formation energy", "method": {"name": "r²SCAN", "program": "dft", "known_error": "On alloys and other crystals with few anions or none in our tests, it missed measured formation enthalpies by 0.05 eV per atom and volumes by 1.5% on average."}, "notes": ["A learned potential took the relaxation's first steps, and DFT finished it. No distortion of lower symmetry was looked for, except any that an order of spins or orbitals brings, so the crystal may be unstable against one.", "The hull is built from a list of measured and predicted phases of these elements, in the same method. Most of those were relaxed by a learned potential and then loosely by DFT, which in a few left the potential's cell as it was.", "In our tests the cohesive energies of 22 transition metals missed by 0.4 eV per atom on average, and a compound carries its elements' errors in proportion.", "The states at the Fermi level are averaged over about 0.1 eV.", "A label such as Al1 counts that element's sites, in the structure's order.", "The formation energy is relative to hcp Y (ferromagnetic in r²SCAN, unlike the real metal; the moments lower it by about 40 meV per atom), ferromagnetic fcc Ni and fcc Al.", "Our list of phases has no other structure of this formula, so none was compared."], "values": {"formation_energy_eV_per_atom": -0.63, "energy_above_hull_meV_per_atom": 0, "cohesive_energy_eV_per_atom": 4.54, "band_gap_eV": 0.0, "states_at_fermi_level_per_eV_per_atom": 0.37, "unenhanced_sommerfeld_coefficient_mJ_per_K2_per_mol_of_atoms": 0.87, "density_g_per_cm3": 4.38, "volume_Å3_per_atom": 17.35, "magnetic_order": "none", "dimensions_of_bonding": 3, "is_polar": false, "nearest_neighbours_Å": {"Ni–Al": 2.34, "Y–Al": 3.02}, "neighbours": {"Y": "11 Al at 3.02 to 3.63 Å, 2 Ni at 3.08 Å and 2 Y at 3.64 Å", "Ni": "7 Al at 2.34 to 2.49 Å and 2 Y at 3.08 Å", "Al1": "3 Ni (1 at 2.43 and 2 at 2.48 Å), 6 Al at 2.61 to 2.97 Å and 3 Y (2 at 3.02 and 1 at 3.14 Å) [distorted cuboctahedron]", "Al2": "2 Ni at 2.49 Å, 6 Al at 2.61 to 2.91 Å and 4 Y (2 at 3.06, 1 at 3.33 and 1 at 3.63 Å)", "Al3": "2 Ni at 2.34 and 2.39 Å (159° apart), 6 Al (2 at 2.88, 2 at 2.91 and 2 at 2.97 Å) and 4 Y (2 at 3.17, 1 at 3.29 and 1 at 3.33 Å) [distorted cuboctahedron]"}, "lowest_mixture_of_other_formulas": [{"formula": "YAl2", "space_group": "Fd-3m", "share_of_atoms": 0.4, "formation_energy_eV_per_atom": -0.581, "structure_is_from": "the Materials Project"}, {"formula": "Ni2Al3", "space_group": "P-3m1", "share_of_atoms": 0.333, "formation_energy_eV_per_atom": -0.64, "structure_is_from": "the Materials Project"}, {"formula": "YNiAl2", "space_group": "Cmcm", "share_of_atoms": 0.267, "formation_energy_eV_per_atom": -0.681, "structure_is_from": "the Materials Project"}], "energy_above_that_mixture_meV_per_atom": -2}, "measured": ["Measured: formation enthalpy -299 kJ/mol (high-temperature direct synthesis calorimetry).", "Measured: formation enthalpy -299 kJ/mol, or -0.6198 eV/atom (high-temperature direct synthesis calorimetry)."], "structure": {"cell": {"a": 8.12, "b": 4.03, "c": 10.603}, "sites": [["Y", "4c", 0.186, 0.25, 0.0084], ["Ni", "4c", 0.1067, 0.25, 0.3572], ["Al", "4c", 0.0543, 0.25, 0.5833], ["Al", "4c", 0.3563, 0.25, 0.7229], ["Al", "4c", 0.3847, 0.25, 0.2836]], "relaxed_in": "r²SCAN", "before_relaxation": {"source": "a calculated one from the Materials Project", "space_group": "Pnma", "cell": {"a": 8.11, "b": 4.027, "c": 10.608}, "sites": [["Y", "4c", 0.1866, 0.25, 0.0094], ["Ni", "4c", 0.1069, 0.25, 0.3575], ["Al", "4c", 0.0541, 0.25, 0.5832], ["Al", "4c", 0.3565, 0.25, 0.7233], ["Al", "4c", 0.3851, 0.25, 0.2838]]}}, "notes_on_the_results": {"notes": ["The relaxed crystal is itself among the listed phases, one from the Materials Project, and the Materials Project or the COD lists a sample in its space group.", "No lower state came from starting with parallel or opposed spins."]}, "run_times": {"relaxation_and_ground_state": ["r²SCAN single point, 2 runs (20 atoms): 14 s (108 k-points, light settings) and 30 s (36 k-points, spin-polarised) on 4 vCPUs (AMD EPYC).", "r²SCAN single point, 10 runs: from 5 s (20 atoms, 150 k-points, light settings) to 73 s (40 atoms, 75 k-points, spin-polarised, light settings) on 16 vCPUs (AMD EPYC), summing to 6.8 min.", "r²SCAN relaxation (20 atoms, 120 k-points, 6 steps): 56 s on 16 vCPUs (AMD EPYC).", "r²SCAN single point with band energies (20 atoms, 120 k-points, bands at 120 k-points): 14 s on 16 vCPUs (AMD EPYC).", "Together these used 2.2 vCPU-hours."]}}